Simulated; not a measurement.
{"formula": "V2PtN", "space_group": "R-3m", "property": "orbital make-up of the electronic states", "method": {"name": "r²SCAN, with Löwdin's projections of the states", "program": "our DFT code", "known_error": "In our tests on 61 crystals, our DFT code and VASP agreed within 0.05 eV on a centre and 1 point on a share nine times in ten, but another choice of orbitals often changes a share by 10 to 60% of itself, and typically moves a centre by 0.1 eV, or by 0.3 for an early metal's d and 0.7 for a metal's p."}, "notes": ["Our DFT code projects the states on free atoms' orbitals, made orthogonal by Löwdin's method, and our own script averages over energy, so counts and shares are approximate.", "A shell's centre is the mean energy of the middle 80% of its filled states, over all its element's atoms, and its marks are the means around their 10% and 90% points. Its count includes its share of the bonds, so a formally empty shell has one too.", "What a shell has below the lowest energy that is counted, as in the 2s bands of N, O and F, is left out, so its count can be short.", "Energies are from the Fermi level, and states are counted down to −12 eV. A shell may have gaps between its marks, so its centre is a mean and needn't be a level. Weight in a distant band can pull a mark far out, and the centre too.", "Densities of states are of both spins, and are converged to about 5%, except beside narrow peaks and in dips. Those at the Fermi level are averaged over about 0.1 eV, so beside a steep edge they take in its tail.", "The rest of the states lies in shells that aren't named, such as most elements' outer s, or in no orbital, as between the atoms. Most metals' empty p shells aren't projected on, so their neighbours' counts and shares take in part of that weight.", "These states are calculated without spin–orbit coupling, which would split Pt 5d."], "caution": "The crystal's structure or ground state is in some doubt; see the notes after the results.", "structure": {"cell": {"a": 2.88, "c": 19.468}, "sites": [["V", "6c", 0, 0, 0.2216], ["Pt", "3a", 0, 0, 0], ["N", "3b", 0, 0, 0.5]], "relaxed_in": "r²SCAN", "starting_structure": "a calculated one from the Alexandria database"}, "values": {"filled_shells": {"V 3d": {"electrons_per_atom": 3.7, "centre_eV": -2.82, "lower_mark_eV": -6.9, "upper_mark_eV": -0.5}, "Pt 5d": {"electrons_per_atom": 8.9, "centre_eV": -3.89, "lower_mark_eV": -5.6, "upper_mark_eV": -1.5}, "N 2p": {"electrons_per_atom": 4.1, "centre_eV": -6.78, "lower_mark_eV": -8.0, "upper_mark_eV": -5.2}}, "states_at_the_fermi_level_per_eV_per_atom": 0.62, "mean_states_per_eV_per_atom_in_ranges_from_the_fermi_level": {"−1.5 to 0 eV": 0.71, "−0.3 to 0 eV": 0.59, "0 to 0.3 eV": 0.71, "0 to 1.5 eV": 1.12}, "shares_at_the_fermi_level_percent": {"V 3d": 69, "Pt 5d": 22, "N 2p": 3, "the rest": 7}, "states_at_the_fermi_level_per_eV_per_atom_of_its_element": {"V 3d": 0.86, "Pt 5d": 0.54, "N 2p": 0.069}}, "ground_state": {"method": "r²SCAN", "program": "our DFT code", "energy_above_hull_meV_per_atom": 90, "magnetic_order": "antiferromagnetic"}, "notes_on_the_results": {"notes": ["Within 1.5 eV of the Fermi level the density of states, per eV and atom and averaged over about 0.1 eV, is highest (1.73) at +1.05 eV. Within 1.5 eV of the Fermi level it is lowest (0.54) at the lower end of that range.", "The remaining notes are on the crystal's structure and ground state.", "DFT often gives a metal weak moments that the real one lacks, so this one's may not be real."]}, "run_times": {"this_property": ["Our DFT code, r²SCAN single point with density of states (8 atoms, 14×14×14 k-mesh, 26×26×26 k-mesh for the density of states, spin-polarised): 45 s on 16 vCPUs (AMD EPYC)."]}}